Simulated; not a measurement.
{"property": "how strain changes a point defect's energies", "host": "C54 TiSi2", "formula": "TiSi2", "defect": "C on a site of Si", "symbol": "C_Si", "method": "Plane-wave PAW DFT, in a supercell of 96 sites with 4×4×4 k-points, Methfessel–Paxton smearing of 0.2 eV and the defect's own symmetry, at 0 K and without vibrations, dispersion or spin–orbit coupling. It started on that site and was rattled and relaxed, and no other site was searched. PBEsol relaxed the atoms to 0.005 eV/Å without strain, and to 0.01 at each strain of the series. r²SCAN and RPBE each moved the atoms again, without strain. Each method has its own lattice and elastic constants, and its cutoff's middle is 390 eV in PBEsol, 450 eV in r²SCAN and 390 eV in RPBE. Each relaxed cell was searched for lower electronic states of that symmetry. A strained one starts from the unstrained structure and magnetic order, so another form may come lower under strain. Dipoles come from the stress less the perfect supercell's, averaged over the defect's own symmetry.", "known_error": "On about 4×4×4 k-points the main method (PBEsol, or RPBE in Fe, Co and Ni) missed 63 measured volumes of solutes and vacancies in elemental metals by just over 25% of their mean size on average, with every clear sign right, which narrowly fails a mark that was set beforehand. It was worst in iron and for both vacancies that were checked, whose contractions came out about twice the measured ones. No compound was checked. The series' departures from straight lines depend on the k-mesh, and are unsure.", "definitions": "Strain and stress are positive in tension. The conventional cell's a lies along x and its b in the plane of x and y, and tensors are listed as xx, yy, zz, yz, xz and xy. The elastic dipole is minus the formation energy's slope in the strain, with the atoms' chemical potentials fixed. The relaxation volume is that energy's slope in the pressure, where 1 Å³ is 6.24 meV/GPa. It's the crystal's change of volume at a fixed number of sites. An atom's listed neighbours are only its nearest, and may leave out bonds that are over about a tenth longer. Under biaxial strain the crystal is a film on the named plane with a free face, and under uniaxial stress a bar along the named direction with free sides, both by linear elasticity.", "notes": ["In this host the slopes under biaxial strain or uniaxial stress may depend on the k-mesh. In three of eight repeats on a finer k-mesh in non-cubic metals, a single defect's slope under biaxial strain or uniaxial stress moved by 12 to 17%, while its volume held."], "host_crystal": {"space_group": "Fddd", "a_b_c_Å": {"PBEsol": [4.761, 8.179, 8.499], "r²SCAN": [4.779, 8.228, 8.52], "RPBE": [4.836, 8.321, 8.611]}, "volume_per_atom_Å3": {"PBEsol": 13.79, "r²SCAN": 13.96, "RPBE": 14.44}, "bulk_modulus_GPa": {"PBEsol": 151, "r²SCAN": 147, "RPBE": 133}, "elastic_constants_in_PBEsol_GPa": {"C11": 336, "C12": 31, "C13": 87, "C22": 338, "C23": 27, "C33": 428, "C44": 76, "C55": 111, "C66": 124}}, "structure_in_PBEsol": {"point_group_within_0.04_Å": "1", "in_words": "One C has 1 Si at 2.15 Å and 4 Ti at 2.29 to 2.59 Å, and lies 0.29 Å from a site of Si, which in the perfect crystal has 10 neighbours at a mean 2.65 Å.", "nearest_atoms_Å": ["C 0.00 0.00 0.00", "Si -0.93 0.71 -1.80", "Ti 1.30 -0.56 -1.79", "Ti -0.93 -0.53 2.14", "Ti 0.18 -2.52 0.18", "Ti -2.16 1.41 0.21"]}, "Bader_charges_and_volumes_in_PBEsol": "C -1.35 e and 13.1 Å³; the perfect host's Si -0.54 e and 15.6 Å³; the perfect host's Ti +1.08 e and 10.2 Å³", "elastic_dipole_eV": {"PBEsol": [-4.9, -6.1, -10.4, 1.6, 1.9, 0.9], "r²SCAN": [-4.1, -5.2, -9.4, 2.3, 2.8, 1.3], "RPBE": [-4.0, -5.2, -9.1, 1.9, 2.3, 1.1]}, "relaxation_volume_Å3": {"PBEsol": -7.2, "r²SCAN": -6.4, "RPBE": -6.9}, "slopes_of_the_formation_energy": {"meV_per_%_of_biaxial_strain": {"(0 0 1)": {"PBEsol": 82, "r²SCAN": 69, "RPBE": 66}}, "meV_per_%_of_strain_under_uniaxial_stress": {"[1 0 0]": {"PBEsol": 23, "r²SCAN": 20, "RPBE": 18}}}, "agreement_of_the_methods": "Each of the defect's volumes and slopes has 3 methods. Of the 3 that aren't close to zero, they agree on every sign, and their range is a median 19% of the largest size.", "series_in_PBEsol": {"hydrostatic_pressure": {"volume_change_%": [-1.5, 0.0, 1.5], "pressure_GPa": [2.35, 0.0, -2.19], "defect": {"change_in_formation_energy_meV": [-105, 0, 98], "mean_distance_from_C_to_its_1_nearest_Si_Å": [2.159, 2.149, 2.136]}}, "biaxial_strain_on_(0 0 1)": {"strain_%": [-2.0, -1.0, 0.0, 1.0, 2.0], "stress_GPa": [-7.89, -3.73, 0.0, 3.33, 6.28], "volume_change_per_unit_strain": 1.73, "defect": {"change_in_formation_energy_meV": [-202, -91, 0, 74, 131], "mean_distance_from_C_to_its_1_nearest_Si_Å": [2.136, 2.139, 2.149, 2.154, 2.146]}}, "uniaxial_stress_along_[1 0 0]": {"strain_%": [-1.0, 0.0, 1.0], "stress_GPa": [-3.27, 0.0, 3.06], "volume_change_per_unit_strain": 0.73, "defect": {"change_in_formation_energy_meV": [-28, 0, 20], "mean_distance_from_C_to_its_1_nearest_Si_Å": [2.149, 2.149, 2.147]}}}, "run_times": ["PBEsol relaxation, in the DFT code (96 atoms): 34 s on 32 vCPUs (AMD EPYC).", "PBEsol relaxation and search for lower states of the perfect supercell, in the DFT code (96 atoms): 91 s on 32 vCPUs (AMD EPYC).", "PBEsol relaxation and search for lower states, in the DFT code (96 atoms): 335 s on 32 vCPUs (Intel Xeon).", "PBEsol relaxations and searches for lower states under strain of the perfect supercell, in the DFT code, 3 runs (96 atoms): 197 to 378 s each on 32 vCPUs (AMD EPYC).", "PBEsol relaxations and searches for lower states under strain, in the DFT code, 3 runs (96 atoms): 484 to 1,004 s each on 32 vCPUs (AMD EPYC).", "r²SCAN relaxation and search for lower states of the perfect supercell, in the DFT code (96 atoms): 160 s on 32 vCPUs (AMD EPYC).", "r²SCAN relaxation and search for lower states, in the DFT code (96 atoms): 456 s on 32 vCPUs (AMD EPYC).", "RPBE relaxation and search for lower states of the perfect supercell, in the DFT code (96 atoms): 89 s on 32 vCPUs (AMD EPYC).", "RPBE relaxation and search for lower states, in the DFT code (96 atoms): 304 s on 32 vCPUs (AMD EPYC)."]}